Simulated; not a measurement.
{"formula": "Mo2Rh9Cu", "space_group": "P4/mmm", "property": "plasma frequency and Fermi velocity", "method": {"name": "r²SCAN", "program": "The DFT code and BoltzTraP2 26.3.1", "known_error": "In our tests on 28 metals, its plasma frequencies missed the measured ones by 13% in the median and were mostly too high, most of all in the magnets Fe and FeSn, at 1.7 and 2.6 times the measured."}, "notes": ["BoltzTraP2 interpolated the bands from 1944 irreducible k-points. The sums over the Fermi surface are at 300 K, without spin–orbit coupling. The plasma frequency is Drude's, unscreened. All electrons are taken to have one mean free path λ, which isn't calculated. Correlations that make electrons heavier are left out."], "structure": {"cell": {"a": 3.816, "c": 11.381}, "sites": [["Mo", "2g", 0, 0, 0.3251], ["Rh", "1c", 0.5, 0.5, 0], ["Rh", "2e", 0, 0.5, 0.5], ["Rh", "2h", 0.5, 0.5, 0.3345], ["Rh", "4i", 0, 0.5, 0.1682], ["Cu", "1a", 0, 0, 0]], "relaxed_in": "r²SCAN", "starting_structure": "a calculated one from the Alexandria database"}, "values": {"plasma_frequency_eV": 5.09, "rms_fermi_velocity_1e5_m_per_s": 4.57, "resistivity_times_mean_free_path_1e-16_ohm_m2": 9.13, "lowest_plasma_frequency_eV": 4.0, "highest_plasma_frequency_eV": 5.56, "resistivity_times_mean_free_path_along_best_axis_1e-16_ohm_m2": 7.63, "resistivity_times_mean_free_path_along_worst_axis_1e-16_ohm_m2": 15.1}, "ground_state": {"method": "r²SCAN", "program": "dft", "energy_above_hull_meV_per_atom": 18, "magnetic_order": "none"}, "notes_on_the_results": {"notes": ["The plasma frequency is 5.56 eV in the ab plane and 4.00 along c, with a root mean square of 5.09. On their own k-mesh, these sums have 0.66 states per eV and atom at the Fermi level.", "The resistivity times λ is 7.63 × 10⁻¹⁶ Ω m² in the ab plane and 15.1 along c, with a harmonic mean of 9.13."]}, "run_times": {"this_property": ["r²SCAN single point with band energies (12 atoms, 256 k-points, bands at 56 k-points): 38 s on 4 vCPUs (Intel Xeon).", "r²SCAN single point with band energies, 11 runs (12 atoms, 256 k-points): from 13 s (bands at 126 k-points) to 56 s (bands at 648 k-points) on 16 vCPUs (Intel Xeon), summing to 6.6 min.", "BoltzTraP2, band interpolation and Boltzmann transport, 5 runs (12 atoms): from 4 s (15 bands, 56 irreducible k-points) to 38 s (15 bands, 1,944 irreducible k-points) on 4 vCPUs (AMD EPYC), summing to 65 s.", "Together these used 1.9 vCPU-hours."]}}